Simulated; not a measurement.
{"formula": "KAg2BiCl6", "space_group": "R3", "property": "Bader charges", "method": {"name": "r²SCAN+rVV10, with Bader's analysis of the density", "program": "our DFT code", "known_error": "In our tests on over 100 crystals, our DFT code's and VASP's mean charges of an element differed by 0.01 e in the median, and by about 0.3 e at most, in perchlorates, where our DFT code's match a calculation with all the electrons."}, "notes": ["A Bader charge is not an oxidation state: in a salt it's usually smaller, and in an alloy it also counts how the atoms share the space.", "Our own script averages the atoms' charges, and gives any maximum of the density on a bond between two like atoms of a non-metal or metalloid to those atoms.", "The values leave out spin–orbit coupling.", "The remaining notes are on the crystal's structure and ground state.", "r²SCAN+rVV10 puts Cu's and Ag's filled d levels too high, so such a compound's gap is typically 1 to 2 eV too narrow, and can close.", "With spin–orbit coupling a gap in r²SCAN+rVV10 is usually too narrow, so it needn't be nearer the real one than the gap without."], "values": {"mean_charges_e": {"K": 0.87, "Ag": 0.62, "Bi": 1.76, "Cl": -0.64}, "mean_basin_volumes_Å3": {"K": 21.1, "Ag": 19.9, "Bi": 21.0, "Cl": 31.1}}, "structure": {"cell": {"a": 7.091, "c": 18.785}, "sites": [["K", "3a", 0, 0, 0], ["Ag", "3a", 0, 0, 0.1995], ["Ag", "3a", 0, 0, 0.7204], ["Bi", "3a", 0, 0, 0.5203], ["Cl", "9b", 0.0141, 0.3409, 0.7831], ["Cl", "9b", 0.0788, 0.7273, 0.279]], "relaxed_in": "r²SCAN+rVV10", "starting_structure": "a calculated one from the Alexandria database"}, "ground_state": {"method": "r²SCAN+rVV10", "program": "our DFT code", "energy_above_hull_meV_per_atom": 34, "magnetic_order": "none"}, "run_times": {"this_property": ["Our DFT code, r²SCAN+rVV10 single point with Bader charges (10 atoms, 162 k-points): 94 s on 4 vCPUs (Intel Xeon)."]}}